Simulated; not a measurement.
{"formula": "Dy2O3", "space_group": "Ia-3", "property": "point defect", "of": {"defect": "B on O's site"}, "method": {"name": "HSE06 supercell at one k-point, with the atoms relaxed from where r²SCAN left them after a search in PBEsol, and corrected for its size, with r²SCAN's changes of energy in a larger supercell of 160 atoms", "program": "VASP 6.6.1, with our DFT code for the band gap and the permittivities, and pydefect 0.10.1 for the correction", "known_error": "This sort of defect wasn't checked systematically, but donors' levels deeper than 0.1 eV were 0.3 eV from measured ones on average, and anion vacancies' 0.5 eV; those tests had no larger supercell and no relaxation in the hybrid. This method failed a later check on impurities of many sorts, though it would have passed without the cases in Ge. It missed 11 of 52 measured levels, and we allowed at most a fifth. With each missed one put at a band edge, it was off by 17% of the gap on average, and a guess of mid-gap by 24%. That leaves out 54 more, which it hadn't settled or hadn't been run for. Of the 33 in hosts other than Ge it missed 2, and was off by 9%, against that guess's 24%."}, "notes": ["The remaining notes are on the crystal's structure and ground state.", "Dy is calculated as trivalent, with its 4f electrons held in the core, so their moment and levels are left out. Its PAW file is pslibrary's, regenerated with an added f projector that was set by agreement with VASP.", "The gap in r²SCAN is usually too narrow, but the 4f levels that are left out, above all Pr's and Tb's, can really lie inside a wide gap, and make the real one narrower still."], "caution": "Some of these results are doubtful; see the notes after them.", "values": {"host_band_gap_eV": 5.48, "stable_charges": [3, 2, 0, -1, -3], "further_charges_may_be_stable": true, "transition_levels": [{"charges": "+3/+2", "above_valence_band_eV": 3.61, "below_conduction_band_eV": 1.87}, {"charges": "+2/0", "above_valence_band_eV": 4.19, "below_conduction_band_eV": 1.3}, {"charges": "0/-1", "above_valence_band_eV": 4.35, "below_conduction_band_eV": 1.14}, {"charges": "-1/-3", "above_valence_band_eV": 5.33, "below_conduction_band_eV": 0.15}], "capture_of_a_carrier": {"charge_before": 2, "captures": "hole", "zero_phonon_line_eV": 3.61, "relaxation_energy_eV": 0.96, "mean_phonon_energy_meV": 54, "huang_rhys_factor": 17.7, "classical_barrier_to_nonradiative_capture_eV": 1.82, "emission_peak_if_radiative_eV": 2.65, "emission_width_at_300_K_eV": 0.61}}, "structure": {"cell": {"a": 10.598}, "sites": [["Dy", "8a", 0, 0, 0], ["Dy", "24d", 0.2825, 0, 0.25], ["O", "48e", 0.0986, 0.141, 0.6295]], "relaxed_in": "r²SCAN", "starting_structure": "a calculated one from the Materials Project"}, "ground_state": {"method": "r²SCAN", "program": "our DFT code", "energy_above_hull_meV_per_atom": 0, "magnetic_order_without_4f_moments": "none"}, "notes_on_the_results": {"notes": ["Charges from +3 to −3 were calculated, in a supercell of 80 atoms whose images lie 10.6 Å apart. There, at one mean-value k-point, away from Γ, VASP relaxed 61 defect structures with PBEsol, and then, with r²SCAN, the best at each charge that the defect held. A relaxation stops, often at its first step in the second functional, once it is predicted to gain under 4 meV more in the first or 8 meV in the second, and that gain is counted. One that runs out of steps may have up to 50 meV left. The size correction (after Kumagai and Oba) uses a static permittivity of 12.8.", "VASP then relaxed the perfect cell and seven of the defect's structures in HSE06, on the same lattice. The perfect cell's atoms moved by up to 0.01 Å, which gained 0.01 eV, and the defect's structures were given the same moves beforehand. The valence-band top is the perfect cell's highest level, moved by r²SCAN's step from its k-point to the true top, and the gap of 5.5 eV is HSE06's by our DFT code. The 4f electrons of Dy are held in the core, so any band edge, level or trapping that they would bring is left out.", "With r²SCAN, VASP also relaxed the states that are stable or nearly so in a larger supercell, of 160 atoms whose images lie 15.0 Å apart, and corrected them likewise. That changed their energies by +0.09 eV at +3, +0.06 eV at +2, +0.03 eV at +1, −0.04 eV at 0, −0.01 eV at −1, +0.01 eV at −2 and +0.06 eV at −3. HSE06 wasn't run in that cell, and its energies at those charges are given the same changes.", "As the Fermi level rises through the gap, the defect's charge goes from +3 to +2, then 0, then −1, then −3. (+3/+2) lies 3.61 eV above the valence-band top and 1.87 eV below the conduction-band bottom. (+2/0) lies 4.19 eV above the valence-band top and 1.30 eV below the conduction-band bottom. It takes more than one electron at once (negative U), and there the charge +1 lies 0.21 eV higher. (0/−1) lies 4.35 eV above the valence-band top and 1.14 eV below the conduction-band bottom. (−1/−3) lies 5.33 eV above the valence-band top and 0.15 eV below the conduction-band bottom. It takes more than one electron at once, but there the charge −2 lies 0.05 eV higher, so near that a negative U isn't shown.", "Counting from the valence-band top, the study from r²SCAN's energies, in the same gap, has (+3/+2) at 3.46 eV; (+2/0) at 4.07 eV; (0/−1) at 4.37 eV; (−1/−2) at 5.19 eV; (−2/−3) at 5.32 eV.", "At a charge of −3, it has 4 Dy at 2.28 to 2.55 Å, where O had 4 Dy at 2.25 to 2.33 Å, and lies 0.4 Å off the site. At a charge of −1, it has 1 O at 1.61 Å and 1 Dy at 2.41 Å, where O had 4 Dy at 2.25 to 2.33 Å (of which 3 Dy are now 2.64 to 4.03 Å away), and lies 1.6 Å off the site. At a charge of 0, with one unpaired electron and 47% of the atoms' spin on one B and one Dy, it has 1 O at 1.49 Å, where O had 4 Dy at 2.25 to 2.33 Å (of which 4 Dy are now 2.48 to 4.06 Å away), and lies 1.7 Å off the site. At a charge of +2, with one unpaired electron and 59% of the atoms' spin on two Dy, it has 2 O at 1.41 Å, where O had 4 Dy at 2.25 to 2.33 Å (of which 4 Dy are now 2.62 to 4.74 Å away), and lies 2.3 Å off the site. At a charge of +3, it has 2 O at 1.40 Å, where O had 4 Dy at 2.25 to 2.33 Å (of which 4 Dy are now 2.62 to 4.75 Å away), and lies 2.3 Å off the site.", "The defect's own relaxation in HSE06 gained 0.01 eV at +3, 0.02 eV at +2, 0.02 eV at +1, 0.01 eV at 0, 0.01 eV at −1, 0.01 eV at −2 and 0.01 eV at −3.", "At a charge of +2 the defect can capture a hole from the valence-band top, which frees 3.61 eV. The atoms then move, by 3.0 amu^½ Å in mass-weighted distance, and give 0.96 eV to phonons, so the emission peaks at 2.65 eV. Of that relaxation, 0.39 eV is the correction for the cell's size, mostly for the ions' polarisation beyond it. The motion and its forces are only those within the cell. By the forces that set off that motion, the phonons' mean energy is 54 meV, and so the Huang–Rhys factor is 18. That makes the band 0.54 eV wide at half its height in the cold, and 0.61 eV at 300 K. The two states' parabolas cross 1.8 eV up, which is the classical barrier to capture without light. Any error in HSE06's gap passes into these energies. Stiff modes rule the phonons' mean energy, so the Huang–Rhys factor is a lower bound. In our one test, HSE06 put the emission of C in GaN 0.6 eV too low.", "That near the conduction-band bottom, and at so high a charge, (−1/−3) may not lie in the gap at all, given the error of the correction for the cell's size.", "No charge more positive than +3 was calculated, though it may reach one, so a level may be missing. At a charge of +2 and +3 it has moved so far that it is really an interstitial beside a vacancy. Only the nearest neighbours are listed, so longer bonds may be left out.", "HSE06 often makes so wide a gap too narrow, by a few tenths of an eV or, in the widest, by over 2 eV, so levels may lie further from one edge or both than is given, and one just inside the true gap may be missed.", "The functionals r²SCAN, HSE06 and DD-RSH-CAM agree that this defect can turn positive (a donor level) or negative (an acceptor level), but not on its charges: in r²SCAN and DD-RSH-CAM it is stable at a charge of +3, +2, 0, −1, −2 and −3; in HSE06 at +3, +2, 0, −1 and −3. A level counts here however deep it is, and needn't dope the crystal. Further charges may be stable in each. Of the levels that can be compared, (+3/+2) differs most: r²SCAN, HSE06 and DD-RSH-CAM put it 63%, 66% and 68% of the way up their gaps, and differ by 5% of the gap. These results aren't independent: each hybrid starts from r²SCAN's structures and spins and tries no other charge, and r²SCAN takes HSE06's band edges.", "The remaining notes are on the crystal's structure and ground state.", "Only estimates put some other structures of this formula higher, so one may still be lower. They rest partly on a stored DFT result in VASP's r²SCAN+rVV10, shifted by a fit to the scale of our DFT code's r²SCAN, and partly on a structure that a learned potential relaxed, and DFT didn't."]}, "run_times": {"this_property": ["Our DFT code, r²SCAN single point (40 atoms, 3×3×3 k-mesh): 10 s on 4 vCPUs (AMD EPYC).", "Our DFT code, HSE06 single point with band energies (40 atoms, 2×2×2 k-mesh, bands at 2 k-points): 2.6 min on 16 vCPUs (AMD EPYC).", "Our DFT code, r²SCAN single point with band energies (40 atoms, 32 k-points, bands at 4 k-points): 18 s on 4 vCPUs (AMD EPYC).", "Our DFT code, r²SCAN DFPT Γ-point phonons, permittivity and Born charges with their ground state (40 atoms, 3×3×3 k-mesh): 9.3 min on 16 vCPUs (AMD EPYC).", "pydefect, finite-size charge corrections, 78 runs: 2 to 4 s each on 4 vCPUs (AMD EPYC), summing to 3.1 min.", "Its runs, timed or not, include those on the perfect crystal, and the semilocal search for the defect's structures."]}}